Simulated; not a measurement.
{"formula": "YSeBr", "space_group": "Pmmn", "property": "one free layer's structure and bands, and the energy to peel it off the crystal", "method": {"name": "r²SCAN+rVV10, with HSE06 for the gap that is marked so", "program": "dft", "known_error": "In our tests its exfoliation energies lay within the wide scatter of measurements for three crystals and 35% under the one measurement for a fourth, the gaps of 11 monolayers were on average a fifth narrower than tunnelling spectra give on a substrate (which itself narrows them), and the ionisation energies of three dichalcogenides were within 0.15 eV of the usual values on a substrate, so that with the narrow gaps their affinities came out 0.4 to 0.6 eV too large, while wide-gap BN's ionisation energy was 1.5 eV too small. Those tests were all without HSE06."}, "notes": ["Here k is in the reciprocal vectors of the layer's cell.", "The layer's values leave out spin–orbit coupling.", "The shortest contact between the crystal's layers is Br–Br.", "The layer was relaxed with about 14 Å of vacuum between its images, keeping its symmetry, and wasn't tested for distortions or unstable vibrations. Its cell is converged to about 0.3% by its stress, with any steps made between relaxations in fixed cells.", "The space group and the ground state are the bulk crystal's, as are the sizes of the errors in the later notes, though their warnings about the method hold for the layer too.", "The remaining notes are on the crystal's structure and ground state.", "The gap in r²SCAN+rVV10 is typically 20 to 30% too narrow, by our tests."], "caution": "Some of these results are doubtful; see the notes after them.", "values": {"exfoliation_energy_meV_per_Å2": 13.6, "exfoliation_energy_meV_per_atom": 53, "layer_band_gap_eV": 2.86, "layer_gap_is_direct": null, "layer_least_direct_gap_eV": 2.88, "layer_least_direct_gap_at": "Γ", "layer_band_gap_hse06_eV": 3.35, "layer_ionisation_energy_eV": 6.71, "layer_electron_affinity_eV": 3.86, "layer_magnetic_order": "none", "layer_thickness_between_outermost_nuclei_Å": 6.17, "layer_strain_when_freed_percent": {"least": -0.3, "greatest": -0.1}, "layer_spacing_in_the_crystal_Å": 7.94, "shortest_contact_between_layers_Å": 3.92}, "structure": {"free_layer": {"layer_group_in_its_standard_setting": "pmmn", "cell": {"a": 4.096, "b": 5.621, "gamma": 90.0}, "columns": ["element", "x", "y", "height_Å"], "atoms": [["Y", 0.75, 0.75, -1.163], ["Y", 0.25, 0.25, 1.163], ["Se", 0.75, 0.25, -0.836], ["Se", 0.25, 0.75, 0.836], ["Br", 0.25, 0.75, -3.085], ["Br", 0.75, 0.25, 3.085]], "relaxed_in": "r²SCAN+rVV10"}, "bulk_crystal": {"origin_choice": 2, "cell": {"a": 4.11, "b": 5.629, "c": 7.941}, "sites": [["Y", "2a", 0.25, 0.25, 0.1455], ["Se", "2b", 0.25, 0.75, 0.1054], ["Br", "2b", 0.25, 0.75, 0.6135]], "relaxed_in": "r²SCAN+rVV10", "starting_structure": "a calculated one, made by putting other elements into a structure from the Materials Project or the Crystallography Open Database and relaxing it with the learned potential PET-OMat"}}, "ground_state": {"method": "r²SCAN+rVV10", "program": "dft", "energy_above_hull_meV_per_atom": 0, "magnetic_order": "none"}, "notes_on_the_results": {"notes": ["The layer's gap comes out indirect, with its valence top at Γ and its conduction bottom at a point near k = (0.43, 0.09), but by under 0.1 eV, too little for the method to settle.", "In HSE06, by the DFT code, at the same positions and without spin–orbit coupling, the layer's gap is 3.35 eV, direct or nearly so. The crystal's gap in HSE06 is 3.22 eV.", "The remaining notes are on the crystal's structure and ground state.", "The crystal's relaxation moved far from the starting structure."]}, "run_times": {"this_property": ["r²SCAN+rVV10 single point, 5 runs (6 atoms): from 5 s (96 k-points) to 10 s (24 k-points, cell with vacuum) on 4 vCPUs (AMD EPYC), summing to 35 s.", "r²SCAN+rVV10 relaxation in a fixed cell, 4 runs (6 atoms, 24 k-points, cell with vacuum): from 9 s (4 steps) to 17 s (5 steps) on 4 vCPUs (AMD EPYC), summing to 55 s.", "r²SCAN+rVV10 single point with band energies (6 atoms, 24 k-points, bands at 56 k-points, cell with vacuum): 11 s on 16 vCPUs (AMD EPYC).", "r²SCAN+rVV10 single point with band energies, 2 runs (6 atoms, 24 k-points, cell with vacuum): 7 s (bands at 15 k-points) and 9 s (bands at 11 k-points) on 4 vCPUs (AMD EPYC).", "HSE06 single point with band energies (6 atoms, 24 k-points, bands at 2 k-points, cell with vacuum): 14 s on 32 vCPUs (AMD EPYC).", "HSE06 single point with band energies (6 atoms, 64 k-points, bands at 1 k-point): 12 s on 16 vCPUs (AMD EPYC).", "Together these used 21 vCPU-minutes."]}}